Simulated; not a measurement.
{"material": "amorphous SiO₂/largely crystalline HfO₂ with an oxide layer of 75% Po and 25% Ra", "family": "dipole layers between amorphous silica and largely crystalline hafnia", "design": {"dopant": "Ra", "codopant": "Po", "share": 75}, "added_cations_1e14_per_cm2": {"Po": 5.44, "Ra": 1.81}, "method": "Learned potentials made this structure. NEP89 quenched the two films, and PET-MAD relaxed them, and then, with every mass set to 25 u, melted the middle of the stack at 5000 K, held it at 3200 K for 4.5 ps, cooled it to 1400 K in 9 ps and then to 100 K, and relaxed it. r²SCAN at 500 eV (PAW, Γ point, dipole correction) then relaxed it for up to 12 steps, towards 0.12 eV/Å. Atoms tagged 0 stayed where the potentials put them, and those tagged 2 moved as one body. The undoped stacks' and crystalline oxides' values were calculated beforehand in the DFT code, with the same PAW files. A threshold shift is the vacuum step of a blank, which is the same stack with a layer of HfO₂, less this stack's.", "check_against_measurements": "This method missed its check: for six elements, differences between mean shifts were 0.32 V off, where 0.25 was allowed and predicting no change gives 0.44. That supports a large change's direction, and not its size. The other quantities are unchecked. No measured shift was compared for Po. No measured shift was compared for Ra.", "limits": "There is no silicon channel, gate metal or fixed charge, and the layer was put at the interface by hand. The potentials have no explicit long-range electrostatics. PET-MAD's energies favour large dipoles more than r²SCAN's do, so it probably exaggerates differences between layers. The slab's free faces can set its gap. The melt's height is fixed by an assumed volume for each oxide, which the added thickness mostly repeats.", "note": "This is one small glass. Its step scatters from glass to glass by 0.6 to 1.2 V, depending on the layer, so only the mean of many is a prediction. A state's shares are as the DFT code divides it among the atoms, and another division would give other shares.", "zero_of_the_shifts": "The blank only adds HfO₂ to HfO₂, which should shift nothing, yet its vacuum step lies 0.26 ± 0.05 V from that of the stack with no layer, for an unknown cause. So the zero of these shifts is unsure by about that much, and those from the blank were mostly more negative than the measured ones.", "threshold_shift_of_all_cells_V": {"mean": -1.266, "standard_error": 0.074, "cells": 126, "mean_from_the_stack_with_no_layer": -0.997}, "r2SCAN": {"vacuum_step_hafnia_less_silica_eV": 0.156, "slab_gap_eV": 2.344, "highest_filled_state_shares": {"O": 0.94, "Si": 0.0, "Hf": 0.05, "Po": 0.0, "Ra": 0.0}, "lowest_empty_state_shares": {"O": 0.47, "Si": 0.02, "Hf": 0.02, "Po": 0.48, "Ra": 0.0}, "threshold_shift_V": -1.422, "largest_force_left_eV_per_angstrom": 0.859, "dopants": {"Po": {"effective_coordination_number": 3.53, "oxygen_bond_angstrom": 2.071, "share_of_its_oxygens_on_Si": 0.57, "share_of_its_oxygens_on_Hf": 0.33}, "Ra": {"effective_coordination_number": 7.11, "oxygen_bond_angstrom": 2.831, "share_of_its_oxygens_on_Si": 0.33, "share_of_its_oxygens_on_Hf": 0.67}}, "Si_O_Si_bridges": 41, "oxygens_on_one_Si": 14, "O_O_bonds": 0}, "structure_from_the_learned_potentials": {"cell_angstrom": [10.5, 10.5, 30.0], "elements": "O O Si O O O O O O Si Si O Si Si Si O O O Si O O O Si O O O Si Si O O Si O O O Si O Si O O Si O O O O O Si O Si O Si Si O O Si Si Si O O O O O Si O O O O Si Si O O O O Hf O O Hf Hf O O Hf O O O Hf O O O O O O O O O Hf O O O Hf Hf O O Hf O Hf O O Hf O Hf O Hf O O O Hf O Hf Hf O O O O O Hf Hf O Hf Hf Hf Hf O O O O O O Hf O O O O Hf O O O Po O O O O O O O Ra Ra O O Po O Po O O Po Po O Po", "tags": "0111101110000010111110111110000101101110001000100110001101101110110101012112212111112221121122221122211112222121211112222211211211111122112222221111111111111111111111", "positions_angstrom": [[4.499, 5.243, 8.149], [1.786, 2.672, 10.051], [5.461, 3.843, 11.713], [6.385, 4.673, 12.738], [1.996, 8.456, 11.924], [5.368, 9.921, 7.979], [3.868, 4.044, 11.795], [10.429, 1.77, 11.738], [9.899, 8.923, 11.956], [0.792, 3.009, 8.8], [7.914, 2.068, 6.525], [8.447, 5.785, 8.659], [2.76, 0.124, 5.785], [0.438, 2.083, 6.015], [7.907, 6.718, 9.837], [2.792, 8.955, 5.372], [3.409, 6.054, 13.221], [8.666, 8.151, 9.762], [0.662, 8.456, 12.911], [5.612, 1.192, 15.278], [0.714, 9.407, 14.193], [0.823, 3.657, 5.63], [2.089, 9.474, 10.647], [5.944, 0.994, 9.962], [9.162, 0.212, 10.04], [7.923, 2.163, 11.218], [1.551, 1.914, 11.506], [3.788, 9.513, 8.173], [1.086, 4.467, 8.081], [6.609, 2.054, 5.52], [2.963, 7.455, 6.202], [6.291, 6.85, 9.602], [4.731, 3.863, 5.895], [5.578, 2.279, 12.129], [5.129, 5.694, 9.579], [4.02, 1.155, 5.367], [3.135, 5.49, 11.718], [2.98, 0.446, 18.636], [7.828, 0.145, 16.188], [8.201, 5.135, 7.202], [9.337, 1.757, 5.772], [6.716, 5.608, 6.633], [8.256, 5.97, 11.255], [8.079, 3.522, 7.23], [2.84, 0.066, 7.404], [6.01, 0.874, 8.395], [5.827, 4.344, 10.207], [5.057, 2.26, 6.053], [9.622, 5.495, 6.432], [9.32, 1.745, 10.55], [6.598, 1.246, 11.402], [3.342, 8.028, 7.68], [1.396, 0.926, 5.325], [5.08, 5.308, 6.62], [3.038, 5.197, 14.58], [7.487, 5.866, 12.716], [7.493, 1.018, 7.716], [0.745, 9.2, 9.754], [6.677, 7.239, 12.867], [1.676, 6.366, 6.219], [3.951, 6.282, 10.552], [6.256, 10.268, 15.713], [9.794, 2.863, 9.483], [4.261, 6.503, 5.822], [3.437, 9.419, 9.767], [0.4, 6.949, 13.48], [0.707, 5.04, 6.569], [9.72, 9.223, 10.365], [0.707, 1.94, 7.597], [3.934, 3.84, 14.763], [5.08, 1.998, 7.666], [6.788, 10.388, 12.192], [9.086, 4.895, 23.136], [5.661, 2.515, 20.615], [3.746, 5.349, 19.027], [3.834, 2.309, 24.242], [7.334, 2.31, 24.244], [1.427, 4.741, 14.504], [5.584, 6.258, 24.617], [1.906, 9.211, 19.205], [4.005, 8.924, 14.473], [7.681, 1.694, 18.618], [5.657, 6.819, 16.123], [1.567, 1.504, 17.444], [0.33, 9.032, 22.86], [9.087, 3.453, 24.666], [3.834, 9.031, 22.857], [0.314, 7.94, 18.872], [0.341, 2.588, 19.012], [3.838, 6.31, 22.658], [9.037, 2.475, 20.823], [2.23, 7.718, 20.557], [7.329, 9.03, 22.859], [9.079, 10.144, 23.143], [7.332, 6.311, 22.658], [9.08, 1.01, 24.616], [3.108, 6.264, 15.766], [0.274, 6.65, 20.527], [5.582, 10.148, 23.146], [7.339, 3.781, 22.85], [2.083, 3.451, 24.66], [0.268, 1.248, 20.586], [7.332, 4.57, 19.529], [5.36, 4.052, 19.295], [7.774, 6.783, 18.273], [0.335, 6.312, 22.657], [5.587, 4.898, 23.135], [5.583, 1.013, 24.622], [0.331, 7.554, 24.246], [9.01, 10.475, 20.978], [3.833, 7.556, 24.246], [6.037, 4.244, 17.27], [9.078, 8.699, 24.671], [5.438, 5.142, 21.06], [9.242, 3.878, 19.403], [2.061, 5.198, 21.032], [7.327, 6.406, 20.491], [0.333, 2.308, 24.24], [2.082, 6.256, 24.613], [3.837, 3.78, 22.848], [2.083, 1.009, 24.613], [0.33, 1.061, 22.657], [6.661, 9.266, 14.487], [7.255, 1.313, 20.631], [7.329, 7.555, 24.247], [2.158, 0.436, 11.335], [2.108, 3.906, 19.355], [2.082, 10.143, 23.141], [4.157, 8.077, 16.259], [3.918, 6.6, 20.602], [8.931, 2.344, 14.927], [0.362, 5.21, 19.044], [2.1, 10.363, 21.011], [2.015, 2.553, 12.892], [3.84, 1.061, 22.659], [2.082, 8.698, 24.669], [3.811, 1.241, 20.431], [8.858, 3.955, 17.301], [7.33, 1.061, 22.66], [0.335, 3.781, 22.846], [5.58, 8.702, 24.675], [2.086, 4.895, 23.135], [9.083, 6.258, 24.615], [5.585, 3.455, 24.661], [2.597, 1.224, 15.722], [7.573, 2.461, 16.64], [2.738, 8.304, 17.596], [8.918, 7.589, 20.626], [1.916, 3.437, 17.355], [9.253, 5.161, 21.025], [5.5, 9.499, 16.89], [5.613, 0.021, 20.906], [0.027, 0.599, 16.388], [0.724, 6.45, 16.708], [8.56, 9.286, 18.637], [0.439, 0.1, 18.899], [5.652, 7.496, 20.171], [9.527, 0.383, 14.707], [2.092, 2.403, 20.781], [0.118, 4.996, 12.941], [1.557, 5.379, 11.428], [8.616, 5.587, 13.829], [5.431, 8.843, 12.934], [3.684, 1.864, 14.231], [3.845, 2.77, 19.026], [7.254, 5.779, 16.619]]}, "structure_after_r2SCAN": {"cell_angstrom": [10.5, 10.5, 30.0], "elements": "O O Si O O O O O O Si Si O Si Si Si O O O Si O O O Si O O O Si Si O O Si O O O Si O Si O O Si O O O O O Si O Si O Si Si O O Si Si Si O O O O O Si O O O O Si Si O O O O Hf O O Hf Hf O O Hf O O O Hf O O O O O O O O O Hf O O O Hf Hf O O Hf O Hf O O Hf O Hf O Hf O O O Hf O Hf Hf O O O O O Hf Hf O Hf Hf Hf Hf O O O O O O Hf O O O O Hf O O O Po O O O O O O O Ra Ra O O Po O Po O O Po Po O Po", "tags": "0111101110000010111110111110000101101110001000100110001101101110110101012112212111112221121122221122211112222121211112222211211211111122112222221111111111111111111111", "positions_angstrom": [[4.499, 5.243, 8.149], [1.781, 2.787, 10.068], [5.515, 4.016, 11.717], [6.548, 4.704, 12.725], [1.946, 8.684, 12.0], [5.368, 9.921, 7.979], [3.952, 4.328, 11.983], [10.457, 1.816, 11.728], [9.843, 8.933, 11.942], [0.792, 3.009, 8.8], [7.914, 2.068, 6.525], [8.447, 5.785, 8.659], [2.76, 0.124, 5.785], [0.438, 2.083, 6.015], [7.889, 6.838, 9.757], [2.792, 8.955, 5.372], [3.59, 6.514, 13.204], [8.731, 8.229, 9.628], [0.602, 8.653, 12.996], [5.969, 1.757, 14.862], [0.586, 9.683, 14.215], [0.823, 3.657, 5.63], [2.099, 9.661, 10.708], [5.977, 1.015, 9.95], [9.076, 0.272, 10.092], [7.927, 2.28, 11.221], [1.581, 2.072, 11.559], [3.788, 9.513, 8.173], [1.086, 4.467, 8.081], [6.609, 2.054, 5.52], [2.963, 7.455, 6.202], [6.277, 6.98, 9.432], [4.731, 3.863, 5.895], [5.519, 2.425, 12.0], [5.117, 5.826, 9.538], [4.02, 1.155, 5.367], [3.202, 5.769, 11.804], [3.303, 1.424, 18.712], [8.225, 0.808, 15.879], [8.201, 5.135, 7.202], [9.337, 1.757, 5.772], [6.716, 5.608, 6.633], [8.077, 6.312, 11.277], [8.079, 3.522, 7.23], [2.84, 0.066, 7.404], [6.01, 0.874, 8.395], [5.824, 4.51, 10.208], [5.057, 2.26, 6.053], [9.622, 5.495, 6.432], [9.317, 1.8, 10.573], [6.589, 1.375, 11.388], [3.342, 8.028, 7.68], [1.396, 0.926, 5.325], [5.08, 5.308, 6.62], [3.376, 5.84, 14.723], [7.548, 5.998, 12.803], [7.493, 1.018, 7.716], [0.748, 9.427, 9.805], [6.666, 7.19, 13.464], [1.676, 6.366, 6.219], [3.946, 6.42, 10.501], [6.64, 10.906, 15.491], [9.789, 2.866, 9.454], [4.261, 6.503, 5.822], [3.408, 9.48, 9.766], [0.464, 7.168, 13.657], [0.707, 5.04, 6.569], [9.712, 9.301, 10.369], [0.707, 1.94, 7.597], [4.35, 4.526, 14.889], [5.08, 1.998, 7.666], [6.788, 10.551, 12.213], [9.36, 5.926, 23.2], [6.054, 3.517, 20.591], [4.028, 6.318, 19.093], [4.109, 3.339, 24.306], [7.609, 3.34, 24.308], [1.836, 5.209, 14.774], [5.858, 7.288, 24.681], [2.222, 10.173, 19.287], [4.278, 9.487, 14.495], [7.981, 2.485, 18.541], [5.864, 7.616, 17.089], [1.884, 2.402, 17.547], [0.605, 10.062, 22.924], [9.362, 4.484, 24.73], [4.108, 10.062, 22.921], [0.677, 8.91, 18.94], [0.584, 3.579, 19.045], [4.113, 7.34, 22.722], [9.251, 3.5, 20.788], [2.564, 8.722, 20.645], [7.603, 10.061, 22.923], [9.353, 11.174, 23.208], [7.607, 7.342, 22.722], [9.354, 2.04, 24.68], [3.529, 7.047, 15.746], [0.575, 7.649, 20.583], [5.856, 11.178, 23.21], [7.613, 4.812, 22.914], [2.358, 4.481, 24.724], [0.51, 2.245, 20.641], [7.618, 5.669, 19.482], [5.661, 5.045, 19.332], [8.555, 7.584, 18.048], [0.609, 7.342, 22.721], [5.861, 5.928, 23.199], [5.858, 2.043, 24.687], [0.606, 8.585, 24.31], [9.294, 11.487, 21.023], [4.107, 8.586, 24.31], [6.44, 4.917, 17.273], [9.353, 9.73, 24.735], [5.729, 6.122, 21.114], [9.525, 4.934, 19.428], [2.341, 6.206, 21.084], [7.646, 7.425, 20.614], [0.607, 3.339, 24.304], [2.357, 7.286, 24.677], [4.111, 4.81, 22.912], [2.357, 2.039, 24.677], [0.605, 2.091, 22.721], [6.932, 9.577, 14.531], [7.557, 2.22, 20.696], [7.604, 8.586, 24.312], [2.287, 0.635, 11.362], [2.396, 4.886, 19.432], [2.357, 11.173, 23.205], [4.494, 8.869, 16.443], [4.236, 7.575, 20.661], [9.502, 3.196, 15.101], [0.664, 6.194, 19.1], [2.385, 11.371, 21.067], [1.961, 2.785, 12.936], [4.115, 2.091, 22.723], [2.357, 9.729, 24.733], [4.091, 2.24, 20.526], [9.098, 4.869, 17.277], [7.604, 2.092, 22.724], [0.609, 4.811, 22.91], [5.854, 9.733, 24.739], [2.361, 5.925, 23.199], [9.357, 7.288, 24.679], [5.86, 4.486, 24.725], [2.98, 1.956, 15.875], [7.908, 3.323, 16.684], [3.064, 9.249, 17.675], [9.221, 8.593, 20.65], [2.252, 4.314, 17.422], [9.531, 6.162, 21.073], [5.841, 10.401, 16.779], [5.856, 1.027, 20.993], [0.426, 1.231, 16.443], [1.001, 7.396, 16.716], [8.907, 10.248, 18.521], [0.766, 1.095, 18.968], [5.989, 8.461, 20.166], [9.985, 1.233, 14.743], [2.331, 3.399, 20.832], [0.403, 5.159, 13.306], [1.612, 5.589, 11.636], [8.772, 5.657, 13.759], [5.666, 8.98, 13.081], [3.97, 2.559, 14.332], [4.136, 3.765, 19.158], [7.554, 6.629, 16.641]]}, "run_times": ["melt and quench of 2 cells with the learned potential PET-MAD, 64 runs (166 atoms): 2,063 to 6,003 s each on 4 vCPUs (AMD EPYC, Intel Xeon).", "r²SCAN relaxation, 128 runs (166 atoms): 557 to 3,109 s each on 16 vCPUs (AMD EPYC, Intel Xeon).", "HSE06 single point, 4 runs (166 atoms): 847 to 1,569 s each on 16 vCPUs (AMD EPYC, Intel Xeon)."]}